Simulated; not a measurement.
{"formula": "Na2UO4", "space_group": "Pbam", "property": "electronic permittivity and Born charges", "method": {"name": "HSE06 perturbation theory, with the ions held, on the structure from r²SCAN", "program": "dft", "known_error": "In our tests of HSE06 on 19 crystals without moments, the electronic permittivity was typically 2% from the measured one, and at worst 35% too low, but no tested crystal had Pa or a heavier actinide."}, "notes": ["The indices and the reflectance, at normal incidence, hold well below the gap and above the vibrations, and the polarisability is by Clausius and Mossotti's relation. A single permittivity is a mean over directions, and the single index and the reflectance follow from the mean electronic permittivity. The principal indices are listed lowest first, and the birefringence is their spread.", "Tensors have x along a and y in the plane of a and b, and a Born tensor is that of the atom at its site's listed position, with a row for each direction of the field. An element's sites are numbered in the structure's order.", "The structure's stability wasn't tested in HSE06.", "The values leave out spin–orbit coupling.", "The remaining notes are on the crystal's structure and ground state.", "Where empty 5f levels set the gap, that in r²SCAN can be far narrower than a hybrid functional's, and we haven't tested it against measurement.", "With spin–orbit coupling a gap in r²SCAN is usually too narrow, so it needn't be nearer the real one than the gap without."], "structure": {"cell": {"a": 5.686, "b": 9.694, "c": 3.51}, "sites": [["Na", "4g", 0.0582, 0.3158, 0], ["U", "2b", 0, 0, 0.5], ["O", "4g", 0.211, 0.0543, 0], ["O", "4h", 0.1459, 0.8216, 0.5]], "relaxed_in": "r²SCAN", "starting_structure": "a calculated one from the Materials Project"}, "values": {"electronic_permittivity": 3.3, "refractive_index": 1.82, "principal_refractive_indices": [1.639, 1.765, 2.024], "birefringence": 0.386, "reflectance_below_the_gap": 0.084, "electronic_polarisability_Å3_per_formula_unit": 10.0, "electronic_permittivity_tensor": [[2.68, 0, 0], [0, 3.11, 0], [0, 0, 4.1]], "born_charges_e": [{"site": "Na", "mean": 1.13, "tensor": [[1.18, 0.05, 0], [0.28, 1.22, 0], [0, 0, 0.99]]}, {"site": "U", "mean": 5.46, "tensor": [[3.3, -0.6, 0], [-0.68, 5.16, 0], [0, 0, 7.92]]}, {"site": "O1", "mean": -2.19, "tensor": [[-1.62, -0.44, 0], [-0.44, -1.11, 0], [0, 0, -3.84]]}, {"site": "O2", "mean": -1.67, "tensor": [[-1.22, 0.82, 0], [0.87, -2.7, 0], [0, 0, -1.1]]}]}, "ground_state": {"method": "r²SCAN", "program": "dft", "energy_above_hull_meV_per_atom": 0, "magnetic_order": "none"}, "run_times": {"this_property": ["HSE06 single point (14 atoms, 24 k-points): 32 s on 16 vCPUs (AMD EPYC).", "HSE06 DFPT permittivity and Born charges with their ground state (14 atoms, 24 k-points): 3.9 min on 16 vCPUs (AMD EPYC).", "Together these used 70 vCPU-minutes."]}}